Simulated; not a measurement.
{"formula": "NpHIBr", "space_group": "R3m", "property": "one free layer's structure and bands, and the energy to peel it off the crystal", "method": {"name": "r²SCAN+rVV10, with HSE06 for the gap that is marked so", "program": "dft", "known_error": "Layers with moments or a Hubbard U are all but untested against measurement, and in our tests of r²SCAN+rVV10 on others its exfoliation energies lay within the wide scatter of measurements for three crystals and 35% under the one measurement for a fourth, the gaps of 11 monolayers were on average a fifth narrower than tunnelling spectra give on a substrate (which itself narrows them), and the ionisation energies of three dichalcogenides were within 0.15 eV of the usual values on a substrate, so that with the narrow gaps their affinities came out 0.4 to 0.6 eV too large, while wide-gap BN's ionisation energy was 1.5 eV too small. Those tests were all without HSE06."}, "notes": ["A layer's two faces differ, and the crystal's layers all point one way, so the free layer's energy includes that of the field across it, which the crystal lacks.", "The gap is called direct or indirect in the zone of the layer's magnetic cell.", "X lies along the layer's a, and Y along its b.", "The f electrons may fill other orbitals in each run in HSE06 or with spin–orbit coupling, which isn't checked, so those gaps are less sure.", "The layer is polar, so its ionisation energies and affinities are for its lower face and then its upper one, by the heights in its structure.", "The layer's other figures leave out spin–orbit coupling.", "The free layer keeps the order of spins that it has within the crystal, and no other was tried.", "The shortest contact between the crystal's layers is I–Br.", "The layer was relaxed with about 14 Å of vacuum between its images, keeping its symmetry, and wasn't tested for distortions or unstable vibrations. Its cell is converged to about 0.3% by its stress, with any steps made between relaxations in fixed cells.", "The space group and the ground state are the bulk crystal's, as are the sizes of the errors in the later notes, though their warnings about the method hold for the layer too.", "The remaining notes are on the crystal's structure and ground state.", "A partly filled 5f shell has several states in r²SCAN, and a calculation can end in one that is up to 0.1 eV per atom above the lowest, with another gap and another ranking of the magnetic orders.", "The ground state's moments on neptunium are the spins alone, without the orbital moments that spin–orbit coupling brings. The real moments on neptunium, and their order, may be quite different, or they may vanish.", "r²SCAN puts the filled 5f levels of neptunium too high and the empty ones too low, so the real gap may be much wider than r²SCAN's, as it was by 1.5 to 2 eV in our tests of three dioxides.", "With spin–orbit coupling a gap in r²SCAN+rVV10 is usually too narrow, so it needn't be nearer the real one than the gap without.", "r²SCAN+rVV10 can choose the wrong magnetic order, or give one to a crystal that really has none."], "caution": "Some of these results are doubtful; see the notes after them.", "structure": {"free_layer": {"layer_group_in_its_standard_setting": "p3m1", "cell": {"a": 6.982, "b": 8.062, "gamma": 90.0}, "columns": ["element", "x", "y", "height_Å", "moment_within_its_sphere_μB"], "atoms": [["Np", 0.0, 0.0, 0.134, -3.38], ["Np", 0.0, 0.5, 0.134, 3.38], ["Np", 0.5, 0.25, 0.134, 3.38], ["Np", 0.5, 0.75, 0.134, -3.38], ["H", 0.1663, 0.25, 0.079, 0.0], ["H", 0.1663, 0.75, 0.079, 0.0], ["H", 0.6663, 0.0, 0.079, 0.0], ["H", 0.6663, 0.5, 0.079, 0.0], ["I", 0.3331, 0.0, -2.054, 0.01], ["I", 0.3331, 0.5, -2.054, -0.01], ["I", 0.8331, 0.25, -2.054, -0.01], ["I", 0.8331, 0.75, -2.054, 0.01], ["Br", 0.3332, 0.0, 2.054, 0.01], ["Br", 0.3332, 0.5, 2.054, -0.01], ["Br", 0.8332, 0.25, 2.054, -0.01], ["Br", 0.8332, 0.75, 2.054, 0.01]], "relaxed_in": "r²SCAN+rVV10"}, "bulk_crystal": {"cell": {"a": 4.031, "c": 22.191}, "sites": [["Np", "3a", 0, 0, 0], ["H", "3a", 0, 0, 0.336], ["I", "3a", 0, 0, 0.7654], ["Br", "3a", 0, 0, 0.5805]], "relaxed_in": "r²SCAN+rVV10", "starting_structure": "a calculated one from the Alexandria database"}}, "values": {"exfoliation_energy_meV_per_Å2": 14.2, "exfoliation_energy_meV_per_atom": 50, "layer_band_gap_eV": 1.81, "layer_gap_is_direct": null, "layer_least_direct_gap_eV": 1.84, "layer_least_direct_gap_at": "Γ", "layer_band_gap_hse06_eV": 3.29, "layer_band_gap_with_spin_orbit_eV": 1.57, "layer_ionisation_energy_eV": [5.41, 5.15], "layer_electron_affinity_eV": [3.6, 3.34], "layer_step_in_vacuum_level_eV": 0.26, "layer_magnetic_order": "antiferromagnetic", "layer_thickness_between_outermost_nuclei_Å": 4.11, "layer_strain_when_freed_percent": 0.0, "layer_spacing_in_the_crystal_Å": 7.4, "shortest_contact_between_layers_Å": 4.03}, "ground_state": {"method": "r²SCAN+rVV10", "program": "dft", "energy_above_hull_meV_per_atom": 0, "magnetic_order": "antiferromagnetic"}, "notes_on_the_results": {"notes": ["The layer's gap comes out indirect, with its valence top at Γ and its conduction bottom at a point 0.9 of the way from Γ to X, but by under 0.1 eV, too little for the method to settle.", "In HSE06, by the DFT code, at the same positions and without spin–orbit coupling or a dipole correction, the layer's gap is 3.29 eV. The crystal's gap in HSE06 is 3.28 eV.", "In the DFT code's r²SCAN+rVV10, with no dipole correction, the layer's gap is 1.57 eV with spin–orbit coupling and 1.81 eV without. The run with the coupling was started with the spins along the layer's normal.", "The cell given is the layer's magnetic one, with 4 times the area of its chemical cell.", "The layer keeps about the crystal's gap, which suggests that its f electrons fill the same orbitals. If they don't, the exfoliation energy may be far off."]}, "run_times": {"this_property": ["r²SCAN+rVV10 single point, 7 runs (16 atoms, spin-polarised): from 1.7 min (48 k-points) to 5.4 min (12 k-points, cell with vacuum) on 16 vCPUs (Intel Xeon), summing to 23 min.", "r²SCAN+rVV10 relaxation in a fixed cell, 4 runs (16 atoms, spin-polarised): from 3.5 min (48 k-points, 4 steps) to 6.6 min (12 k-points, cell with vacuum, 3 steps) on 16 vCPUs (Intel Xeon), summing to 21 min.", "r²SCAN+rVV10 single point with band energies, 7 runs (16 atoms, spin-polarised, cell with vacuum): from 4.7 min to 9.6 min (both of those: 12 k-points, bands at 28 k-points) on 16 vCPUs (Intel Xeon), summing to 48 min.", "HSE06 single point with band energies, 2 runs (16 atoms, 9 k-points, bands at 2 k-points, spin-polarised, cell with vacuum): 26 to 30 min each on 32 vCPUs (Intel Xeon).", "HSE06 single point with band energies, 2 runs (16 atoms, 20 k-points, bands at 3 k-points, spin-polarised): 13 to 21 min each on 16 vCPUs (Intel Xeon).", "PBEsol+U single point, 4 runs (16 atoms, spin-polarised): from 14 s (6 k-points) to 3.0 min (4 k-points, cell with vacuum) on 4 vCPUs (Intel Xeon), summing to 4.8 min.", "PBEsol+U search for the lowest filling of the orbitals, 2 runs (16 atoms, spin-polarised, light settings): 47 s (6 k-points) and 97 s (4 k-points, cell with vacuum) on 4 vCPUs (Intel Xeon).", "r²SCAN+rVV10+SOC single point with band energies, 2 runs (16 atoms, 9 k-points, cell with vacuum): 10 min (bands at 16 k-points) and 22 min (with a search for the band edges over many further k-points) on 16 vCPUs (Intel Xeon).", "Together these used 73 vCPU-hours."]}}